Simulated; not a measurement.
{"formula": "Ga3PTe3", "space_group": "Cm", "property": "dielectric response", "method": {"name": "r²SCAN perturbation theory for the field, and r²SCAN+rVV10 finite displacements for the vibrations, at 0 K", "program": "dft", "known_error": "In our tests against measurements, in r²SCAN, electronic permittivities were typically 5% off (81 crystals)."}, "caution": "Some of these results are doubtful; see the notes after them.", "values": {"static_permittivity": null, "electronic_permittivity": null, "ionic_permittivity": null, "refractive_index": null, "principal_refractive_indices": null, "birefringence": null, "reflectance_below_the_gap": null, "electronic_polarisability_Å3_per_formula_unit": null, "static_permittivity_tensor": null, "electronic_permittivity_tensor": null, "born_charges_e": null, "infrared_active_frequencies_cm-1": null, "permittivity_that_each_adds": null, "other_optical_frequencies_cm-1": null, "highest_polar_longitudinal_frequency_cm-1": null}, "structure": {"cell": {"a": 13.499, "b": 4.046, "c": 7.1, "beta": 99.13}, "sites": [["Ga", "2a", 0, 0, 0], ["Ga", "2a", 0.2455, 0, 0.7589], ["Ga", "2a", 0.4991, 0, 0.5454], ["P", "2a", 0.0657, 0, 0.7087], ["Te", "2a", 0.3092, 0, 0.4418], ["Te", "2a", 0.5778, 0, 0.2153], ["Te", "2a", 0.8051, 0, 0.9905]], "relaxed_in": "r²SCAN+rVV10", "starting_structure": "a calculated one, made by putting other elements into a structure from the Materials Project or the Crystallography Open Database and relaxing it with the learned potential PET-OMat"}, "ground_state": {"method": "r²SCAN+rVV10", "program": "dft", "energy_above_hull_meV_per_atom": 43, "magnetic_order": "none"}, "notes_on_the_results": {"notes": ["The numbers that follow are only as calculated, and are too unsure to count as results. In r²SCAN+rVV10 the gap is only 0.05 eV, under our limit of 0.1 eV, below which the response to a field may not be converged.", "Electronic permittivity ε∞, with the ions held: 11.89 along b, and from 10.82 to 11.12 in the plane of a and c, with a mean of 11.28. Well below the gap and above the vibrations, the mean gives a refractive index of 3.358, and the birefringence is 0.159. The least direct gap is only 0.05 eV in r²SCAN+rVV10, whose gaps are usually too narrow, so the electronic permittivity and the figures that grow with it may be too large. In our tests r²SCAN's ε∞ was 7% above measurement in GaAs, but 29% in Cu₂O, whose band edge has d states.", "Born charges in e, as means over directions, with their range over an element's sites: Ga +2.37 to +2.49, P −2.46, Te −1.70 to −1.55.", "Static permittivity, with the ions free and the cell held: 15.2 along b, and from 13.2 to 13.3 in the plane of a and c, with a mean of 13.9. Of the 2.62 that the ions add to the mean permittivity, 0.36 comes from the vibration at 177 cm⁻¹ (kinetic energy 63% Ga and 37% Te), 0.35 from that at 304 cm⁻¹ (77% P and 23% Ga) and 0.29 from that at 163 cm⁻¹ (53% Te and 41% Ga). The lowest vibration that adds 0.1 or more is at 31 cm⁻¹ (82% Te and 14% Ga), and adds 0.17. The polar vibrations' mean frequency, weighted by what each adds and taken over inverse squares, is 100 cm⁻¹.", "Optical vibrations at Γ, without the longitudinal shift, run from 31 to 347 cm⁻¹, and number 18. The lowest optical vibration's kinetic energy is 82% Te and 14% Ga, and the highest one's 83% P and 17% Ga. With the field that a long polar wave brings, the highest frequency in any direction is 359 cm⁻¹.", "Spin–orbit coupling closes the gap in r²SCAN+rVV10, so these values, which leave it out, may be far off.", "The remaining notes are on the crystal's structure and ground state.", "Another structure of this formula, one built by analogy in space group Pmn2_1, lies 9 meV per atom below the crystal.", "In r²SCAN+rVV10, a gap as narrow as this crystal's is often half the real one, or less."]}, "run_times": {"this_property": ["r²SCAN+rVV10 finite-difference Γ-point phonons with their ground state (7 atoms, 225 k-points): 3.2 min on 16 vCPUs (Intel Xeon).", "r²SCAN DFPT permittivity and Born charges with their ground state (7 atoms, 225 k-points, 450-point k-mesh for the density and further k-points of its own for the field's response): 69 s on 16 vCPUs (AMD EPYC).", "Together these used 70 vCPU-minutes."]}}